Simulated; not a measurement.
{"formula": "UB2O6", "space_group": "C2/c", "property": "electronic permittivity and Born charges", "method": {"name": "HSE06 perturbation theory, with the ions held, on the structure from r²SCAN+rVV10", "program": "dft", "known_error": "In our tests of HSE06 on 19 crystals without moments, the electronic permittivity was typically 2% from the measured one, and at worst 35% too low, but no tested crystal had Pa or a heavier actinide."}, "notes": ["The indices and the reflectance, at normal incidence, hold well below the gap and above the vibrations, and the polarisability is by Clausius and Mossotti's relation. A single permittivity is a mean over directions, and the single index and the reflectance follow from the mean electronic permittivity. The principal indices are listed lowest first, and the birefringence is their spread.", "Tensors have x along a and y in the plane of a and b, and a Born tensor is that of the atom at its site's listed position, with a row for each direction of the field. An element's sites are numbered in the structure's order.", "The structure's stability wasn't tested in HSE06.", "The values leave out spin–orbit coupling.", "The remaining notes are on the crystal's structure and ground state.", "Where empty 5f levels set the gap, that in r²SCAN+rVV10 can be far narrower than a hybrid functional's, and we haven't tested it against measurement.", "With spin–orbit coupling a gap in r²SCAN+rVV10 is usually too narrow, so it needn't be nearer the real one than the gap without."], "structure": {"cell": {"a": 12.511, "b": 4.169, "c": 10.215, "beta": 122.77}, "sites": [["U", "4e", 0, 0.2255, 0.25], ["B", "8f", 0.1998, 0.3682, 0.7511], ["O", "8f", 0.0913, 0.2307, 0.4565], ["O", "8f", 0.1046, 0.2586, 0.7608], ["O", "8f", 0.1994, 0.3021, 0.233]], "relaxed_in": "r²SCAN+rVV10", "starting_structure": "a measured one from the Crystallography Open Database"}, "values": {"electronic_permittivity": 2.97, "refractive_index": 1.72, "principal_refractive_indices": [1.659, 1.74, 1.769], "birefringence": 0.11, "reflectance_below_the_gap": 0.071, "electronic_polarisability_Å3_per_formula_unit": 10.6, "electronic_permittivity_tensor": [[3.03, 0, -0.01], [0, 3.13, 0], [-0.01, 0, 2.75]], "born_charges_e": [{"site": "U", "mean": 5.16, "tensor": [[4.57, 0, -0.04], [0, 5.52, 0], [-0.09, 0, 5.4]]}, {"site": "B", "mean": 2.47, "tensor": [[3.37, 0.06, 0], [-0.19, 2.66, -0.16], [0.06, 0.05, 1.38]]}, {"site": "O1", "mean": -1.3, "tensor": [[-0.6, 0.01, 0.02], [0.01, -0.62, -0.04], [0.02, -0.05, -2.68]]}, {"site": "O2", "mean": -1.94, "tensor": [[-2.64, -0.45, 0.02], [-0.34, -2.51, 0.02], [0.08, 0, -0.66]]}, {"site": "O3", "mean": -1.81, "tensor": [[-2.42, 0.74, -0.02], [0.6, -2.28, -0.02], [-0.11, 0.05, -0.74]]}]}, "ground_state": {"method": "r²SCAN+rVV10", "program": "dft", "energy_above_hull_meV_per_atom": 0, "magnetic_order": "none"}, "notes_on_the_results": {"notes": ["Light that passes straight through the layers has indices of 1.740 and 1.769, which differ by 0.029."]}, "run_times": {"this_property": ["HSE06 single point (18 atoms, 20 k-points): 44 s on 16 vCPUs (AMD EPYC).", "HSE06 DFPT permittivity and Born charges with their ground state (18 atoms, 20 k-points): 6.3 min on 16 vCPUs (AMD EPYC).", "Together these used 1.9 vCPU-hours."]}}